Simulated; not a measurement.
{"formula": "Li6CoOF6", "space_group": "C2/m", "property": "effective masses", "method": {"name": "r²SCAN+U without spin–orbit coupling or phonons, as the bare bands' conductivity masses, averaged over each edge's carriers at 300 K", "program": "The DFT code and BoltzTraP2 26.3.1"}, "notes": ["A carrier's mass is the harmonic mean over directions.", "The distance to the next band is the least at one k-point, among the states within 0.1 eV of the edge.", "The moments are held in their order, which a real crystal may have lost at 300 K. Another order, even of nearly the same energy, can halve or double a heavy mass.", "Values are capped at 50 mₑ. A heavier mass is only rough, and the interpolation's noise can make it far too light.", "These masses can depend strongly on the U, and with the same U two codes differed by a quarter in one of our tests. Real carriers in such a crystal may hop as small polarons, which are left out.", "The remaining notes are on the crystal's structure and ground state.", "In our tests on five chlorides and bromides, the gap in r²SCAN with a U was up to 1.5 eV too narrow. We have tested no fluoride, whose gap may be several eV too narrow.", "r²SCAN+U can choose the wrong magnetic order, or give one to a crystal that really has none.", "With a U, an order of the d orbitals can distort a crystal far more than it really does."], "caution": "Some of these results are doubtful; see the notes after them.", "structure": {"cell": {"a": 28.641, "b": 2.868, "c": 2.866, "beta": 95.42}, "sites": [["Li", "4i", 0.1464, 0, 0.1521], ["Li", "4i", 0.2847, 0, 0.2827], ["Li", "4i", 0.4247, 0, 0.4174], ["Co", "2a", 0, 0, 0], ["O", "2d", 0, 0.5, 0.5], ["F", "4i", 0.0774, 0, 0.0885], ["F", "4i", 0.2154, 0, 0.2174], ["F", "4i", 0.354, 0, 0.348]], "relaxed_in": "r²SCAN+U (U = 2.3 eV on Co)", "starting_structure": "a calculated one from the Materials Project"}, "values": {"electron_mass_mₑ": 5.0, "electron_masses_by_direction_mₑ": {"along b": 2.0, "along c": 9.6, "normal to the bc plane": "over 50"}, "electron_density_of_states_mass_mₑ": 4.8, "effective_density_of_conduction_states_at_300_K_per_cm3": 2.6e+20, "distance_to_the_next_conduction_band_of_its_spin_eV": 1.06, "hole_mass_mₑ": 2.6, "hole_masses_by_direction_mₑ": {"along b": 1.6, "along c": 1.9, "normal to the bc plane": "over 50"}, "hole_density_of_states_mass_mₑ": 3.0, "effective_density_of_valence_states_at_300_K_per_cm3": 1.3e+20, "distance_to_the_next_valence_band_of_its_spin_eV": 0.59}, "ground_state": {"method": "r²SCAN+U", "program": "dft", "energy_above_hull_meV_per_atom": 29, "magnetic_order": "antiferromagnetic"}, "notes_on_the_results": {"notes": ["Electrons: 2.02 mₑ along b, 9.64 along c and over 100000 normal to the bc plane, with a harmonic mean of 5.00. Their density-of-states mass, with all bands and valleys, is 4.81 mₑ. At the edge's own wavevector, the next band of its spin lies 1.41 eV higher. Among the states within 0.1 eV of the edge, that vertical distance falls to about 1.06 eV.", "Holes: 1.63 mₑ along b, 1.85 along c and over 100000 normal to the bc plane, with a harmonic mean of 2.60. Their density-of-states mass, with all bands and valleys, is 2.96 mₑ. At the edge's own wavevector, the next band of its spin lies 0.75 eV lower. Among the states within 0.1 eV of the edge, that vertical distance falls to about 0.59 eV.", "The magnetic cell is twice as large as the crystal's primitive cell. That folds the bands, so the next band can be the same one, brought from another wavevector.", "The remaining notes are on the crystal's structure and ground state.", "The crystal's structure is within 0.1 Å of space group I4/mmm.", "The crystal's relaxation began in space group I4/mmm with 14 atoms in the primitive cell, and didn't keep that symmetry."], "on_the_method": {"known_error": "We have no test on magnets or on bands as narrow as its electrons', whose masses depend strongly on the functional and the U, and whose real carriers often hop as small polarons."}}, "run_times": {"this_property": ["r²SCAN+U single point with band energies, 6 runs (28 atoms, 225 k-points, spin-polarised): from 20 s (bands at 2 k-points) to 1.9 min (bands at 320 k-points) on 16 vCPUs (Intel Xeon), summing to 6.3 min.", "BoltzTraP2, band interpolation and Boltzmann transport (28 atoms, 6 bands, 419 irreducible k-points): 6 s on 4 vCPUs (AMD EPYC).", "Together these used 1.7 vCPU-hours."]}}